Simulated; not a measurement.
{"series": "Wet etching by peracetic acid, as an oxidant, with 3 further water molecules: Si–GeH₃, with OH or GeH₃ on the centre", "what_changes": "the number of GeH₃ groups on the centre", "about": "These values are gathered from the members' own records, and the series may have further members that aren't given here. A pair of members is compared in the methods that have both. The methods disagree on it if two put it in opposite orders, each by more than any stated margin, and it's otherwise too close to tell if one is within that margin. Signs are counted likewise. A percentage is null where the mean size is within the margin. Agreement between methods doesn't show that they're right.", "quantities": [{"quantity": "the free-energy barrier at 25 °C, in kJ/mol, as the largest rise from the separate reactants, their complex or an intermediate", "methods_and_checks": ["Each cluster is a free molecule, whose name gives the bond that breaks after a dash, or as atoms 1 and 2 of its SMILES, and one step's rate isn't a film's etch rate. The functionals' values are def2-TZVPD single points by PySCF 2.15.1, in SMD water unless another continuum is named, on B3LYP-D4's structures, which a learned potential proposed, and with B3LYP-D4's vibrations. Any CCSD(T) is Psi4 1.11's DLPNO, with MP2's correction to the basis limit and ωB97M-V's solvation. The separate reactants are the cluster alone, and the etchant with its waters, each at 1 mol/L but for water, which is pure. Every method's barrier is along the path whose top is the lowest found by ωB97M-V, though it may start from a minimum beside that path, and every method's highest free energy is on that same path, which needn't be the lowest by the other methods. These calculations missed their check against measurements. ωB97M-V's barriers are 13 kJ/mol (17%) off on average for molecules in water, and order 49 of 53 clearly different pairs rightly, but its differences are about as far off as the measured ones are large. Against films' etch rates it's 27 kJ/mol (30%) off for Si, Ge and their compounds, and 44 (54%) too low for metals' oxides. It orders only 24 of 35 clear pairs of films rightly, and wrongly makes nitride faster than silica in dilute HF, and Ge slower than Si in H₂O₂.", "In our oxidations by peroxides, ωB97M-V is on average 14 kJ/mol (about 12% of the barrier) above CCSD(T) at 100 highest saddles whose O–O is over 1.7 Å, by up to 49, but on average level with it at 292 shorter ones. So a barrier with a long O–O is probably too high, and its choice between two mechanisms with unlike O–O lengths is unreliable.", "The products' complex is the lowest oxidised form that was found, which may lie further steps beyond the last saddle."], "members": [{"member": "Si(OH)₃–GeH₃", "note": "Oxidation in several steps.", "ωB97M-V": 81.2, "PBE0-D3(BJ)": 82.2, "LC-ωPBE-D3(BJ)": 91.7, "ωB97M-V in C-PCM": 102.0}, {"member": "Si(GeH₃)(OH)₂–GeH₃", "note": "Oxidation in several steps.", "ωB97M-V": 73.5, "PBE0-D3(BJ)": 67.8, "r²SCAN-D4": 55.9, "LC-ωPBE-D3(BJ)": 85.7, "ωB97M-V in C-PCM": 85.2}, {"member": "Si(GeH₃)₂(OH)–GeH₃", "note": "Oxidation in several steps.", "ωB97M-V": 87.9, "PBE0-D3(BJ)": 78.7, "LC-ωPBE-D3(BJ)": 106.9, "ωB97M-V in C-PCM": 93.1}, {"member": "Si(GeH₃)₃–GeH₃", "note": "Oxidation in one step.", "ωB97M-V": 130.2, "PBE0-D3(BJ)": 118.4, "r²SCAN-D4": 89.2, "LC-ωPBE-D3(BJ)": 152.2, "ωB97M-V in C-PCM": 138.7}]}, {"quantity": "the path's highest free energy above the separate reactants at 25 °C, in kJ/mol", "methods_and_checks": ["Each cluster is a free molecule, whose name gives the bond that breaks after a dash, or as atoms 1 and 2 of its SMILES, and one step's rate isn't a film's etch rate. The functionals' values are def2-TZVPD single points by PySCF 2.15.1, in SMD water unless another continuum is named, on B3LYP-D4's structures, which a learned potential proposed, and with B3LYP-D4's vibrations. Any CCSD(T) is Psi4 1.11's DLPNO, with MP2's correction to the basis limit and ωB97M-V's solvation. The separate reactants are the cluster alone, and the etchant with its waters, each at 1 mol/L but for water, which is pure. Every method's barrier is along the path whose top is the lowest found by ωB97M-V, though it may start from a minimum beside that path, and every method's highest free energy is on that same path, which needn't be the lowest by the other methods. These calculations missed their check against measurements. ωB97M-V's barriers are 13 kJ/mol (17%) off on average for molecules in water, and order 49 of 53 clearly different pairs rightly, but its differences are about as far off as the measured ones are large. Against films' etch rates it's 27 kJ/mol (30%) off for Si, Ge and their compounds, and 44 (54%) too low for metals' oxides. It orders only 24 of 35 clear pairs of films rightly, and wrongly makes nitride faster than silica in dilute HF, and Ge slower than Si in H₂O₂.", "In our oxidations by peroxides, ωB97M-V is on average 14 kJ/mol (about 12% of the barrier) above CCSD(T) at 100 highest saddles whose O–O is over 1.7 Å, by up to 49, but on average level with it at 292 shorter ones. So a barrier with a long O–O is probably too high, and its choice between two mechanisms with unlike O–O lengths is unreliable.", "The products' complex is the lowest oxidised form that was found, which may lie further steps beyond the last saddle."], "members": [{"member": "Si(OH)₃–GeH₃", "ωB97M-V": 81.2, "PBE0-D3(BJ)": 82.2, "LC-ωPBE-D3(BJ)": 91.7, "ωB97M-V in C-PCM": 102.0}, {"member": "Si(GeH₃)(OH)₂–GeH₃", "ωB97M-V": 73.5, "PBE0-D3(BJ)": 67.8, "r²SCAN-D4": 55.9, "LC-ωPBE-D3(BJ)": 85.7, "ωB97M-V in C-PCM": 85.2}, {"member": "Si(GeH₃)₂(OH)–GeH₃", "ωB97M-V": 87.9, "PBE0-D3(BJ)": 78.7, "LC-ωPBE-D3(BJ)": 106.9, "ωB97M-V in C-PCM": 93.1}, {"member": "Si(GeH₃)₃–GeH₃", "ωB97M-V": 130.2, "PBE0-D3(BJ)": 118.4, "r²SCAN-D4": 89.2, "LC-ωPBE-D3(BJ)": 152.2, "ωB97M-V in C-PCM": 138.7}]}, {"quantity": "the free energy of the whole reaction with the neutral reagent, between separate molecules with no explicit water at 25 °C, in kJ/mol", "methods_and_checks": ["Each cluster is a free molecule, whose name gives the bond that breaks after a dash, or as atoms 1 and 2 of its SMILES, and one step's rate isn't a film's etch rate. The functionals' values are def2-TZVPD single points by PySCF 2.15.1, in SMD water unless another continuum is named, on B3LYP-D4's structures, which a learned potential proposed, and with B3LYP-D4's vibrations. Any CCSD(T) is Psi4 1.11's DLPNO, with MP2's correction to the basis limit and ωB97M-V's solvation. The separate reactants are the cluster alone, and the etchant with its waters, each at 1 mol/L but for water, which is pure.", "Against eight measured equilibria, ωB97M-V's net reactions are 28 kJ/mol (109%) too favourable for the four in which HF replaces a borate's OH, and 6 (47%) off on average for the rest."], "members": [{"member": "Si(OH)₃–GeH₃", "ωB97M-V": -473.2, "PBE0-D3(BJ)": -449.8, "r²SCAN-D4": -454.2, "LC-ωPBE-D3(BJ)": -467.8, "CCSD(T)": -477.8, "ωB97M-V in C-PCM": -468.5}, {"member": "Si(GeH₃)(OH)₂–GeH₃", "ωB97M-V": -473.5, "PBE0-D3(BJ)": -450.2, "r²SCAN-D4": -455.8, "LC-ωPBE-D3(BJ)": -467.8, "CCSD(T)": -477.5, "ωB97M-V in C-PCM": -468.7}, {"member": "Si(GeH₃)₂(OH)–GeH₃", "ωB97M-V": -449.5, "PBE0-D3(BJ)": -424.2, "r²SCAN-D4": -428.7, "LC-ωPBE-D3(BJ)": -443.6, "CCSD(T)": -452.2, "ωB97M-V in C-PCM": -445.1}, {"member": "Si(GeH₃)₃–GeH₃", "ωB97M-V": -402.5, "PBE0-D3(BJ)": -378.5, "r²SCAN-D4": -383.0, "LC-ωPBE-D3(BJ)": -396.5, "CCSD(T)": -405.8, "ωB97M-V in C-PCM": -398.1}], "agreement": {"margin": 4.0, "all methods": {"on_each_member's_sign": {"agree": 4, "disagree": 0}, "on_each_pair's_order": {"agree": 5, "disagree": 0, "too_close_to_tell": 1}}, "PBE0-D3(BJ) against ωB97M-V": {"on_each_member's_sign": {"agree": 4, "disagree": 0}, "on_each_pair's_order": {"agree": 5, "disagree": 0, "too_close_to_tell": 1}, "mean_difference": 24.0, "mean_absolute_difference_as_percent_of_the_mean_size": 5.3, "mean_absolute_difference_in_changes_between_members_as_percent_of_their_mean_size": 2.8}, "r²SCAN-D4 against ωB97M-V": {"on_each_member's_sign": {"agree": 4, "disagree": 0}, "on_each_pair's_order": {"agree": 5, "disagree": 0, "too_close_to_tell": 1}, "mean_difference": 19.2, "mean_absolute_difference_as_percent_of_the_mean_size": 4.3, "mean_absolute_difference_in_changes_between_members_as_percent_of_their_mean_size": 4.1}, "LC-ωPBE-D3(BJ) against ωB97M-V": {"on_each_member's_sign": {"agree": 4, "disagree": 0}, "on_each_pair's_order": {"agree": 5, "disagree": 0, "too_close_to_tell": 1}, "mean_difference": 5.75, "mean_absolute_difference_as_percent_of_the_mean_size": 1.3, "mean_absolute_difference_in_changes_between_members_as_percent_of_their_mean_size": 0.8}, "CCSD(T) against ωB97M-V": {"on_each_member's_sign": {"agree": 4, "disagree": 0}, "on_each_pair's_order": {"agree": 5, "disagree": 0, "too_close_to_tell": 1}, "mean_difference": -3.65, "mean_absolute_difference_as_percent_of_the_mean_size": 0.8, "mean_absolute_difference_in_changes_between_members_as_percent_of_their_mean_size": 2.7}, "ωB97M-V in C-PCM against ωB97M-V": {"on_each_member's_sign": {"agree": 4, "disagree": 0}, "on_each_pair's_order": {"agree": 5, "disagree": 0, "too_close_to_tell": 1}, "mean_difference": 4.57, "mean_absolute_difference_as_percent_of_the_mean_size": 1.0, "mean_absolute_difference_in_changes_between_members_as_percent_of_their_mean_size": 0.6}}}]}